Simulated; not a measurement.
{"title": "Selective deposition: H₂ [hydrogen] on what Ru(PhEt)(Et-chd) [(1-ethyl-1,4-cyclohexadiene)(ethylbenzene)ruthenium] leaves on Cu₂O(100) with 5.6 bridging OH per nm² (a model of copper's native oxide)", "notation": "A star marks what is bound to the surface. ·H marks a molecule or ligand that has taken up a hydrogen. PhEt is ethylbenzene and Et-chd is 1-ethyl-1,4-cyclohexadiene. ·H₂ marks one that has taken up two. Where an atom is called the face's, it may be the fragment's.", "series": [{"series": "Selective deposition: H₂ [hydrogen] on what Ru(PhEt)(Et-chd) [(1-ethyl-1,4-cyclohexadiene)(ethylbenzene)ruthenium] leaves on each surface", "what_changes": "the surface"}, {"series": "Selective deposition: H₂ [hydrogen] on what each precursor leaves on Cu₂O(100) with 5.6 bridging OH per nm² (a model of copper's native oxide)", "what_changes": "the precursor"}, {"series": "Selective deposition: each co-reactant on what Ru(PhEt)(Et-chd) [(1-ethyl-1,4-cyclohexadiene)(ethylbenzene)ruthenium] leaves on Cu₂O(100) with 5.6 bridging OH per nm² (a model of copper's native oxide)", "what_changes": "the co-reactant"}], "method": {"slab": "The slab was cut from the bulk crystal, with 4 planes of Cu, and an H on each outer O of both sides, so that every Cu is Cu(I) with two bonds. The whole slab was relaxed, and its lower half then held. Three anneals of 1.5 ps from 550 K in r²SCAN+rVV10 found no lower form. It carries the product of the fastest first reaction that was found, O–H* + Ru(PhEt)(Et-chd) → O–Ru(PhEt)(Et-chd·H)*. For this record DFT relaxed all but the 56 held atoms of the slab's 159 (Cu₆₄RuC₁₆H₃₈O₄₀), in a periodic cell of 11.96 by 11.96 Å at 90° (1.43 nm²) that is 30 Å high.", "dft": "Plane-wave PAW DFT, with a cutoff of 540 eV (around which the plane waves fade out), the Γ point alone, Gaussian smearing of 0.01 eV and a dipole correction. Each gas is one molecule in a box, at the same cutoff. Structures were converged on r²SCAN+rVV10's own forces, to 0.03 eV/Å unless a doubt says otherwise, by our optimiser, in which a learned potential only chooses the next point. Each energy is then a single point with a search for lower electronic states, magnetic ones included. The values in HSE06-D3(BJ), optB88-vdW and rev-vdW-DF2 are such single points on r²SCAN+rVV10's structures, and not those methods' own minima or saddles. ωB97M-V was run only where r²SCAN+rVV10 gives the slab a gap of over 1.2 eV in all the states concerned.", "search_for_poses": "The bound state is the lowest unreacted one that the searches for reactions met, so only places near the reacting sites were tried.", "search_for_reactions": "The sorts of reaction were chosen by rule, from the molecule's groups and the face's sites. Each was searched with the potential PET-MAD (PET-MAD-S 1.6, learned from r²SCAN without spin), with D3(BJ) added, from many docked starts at a few sites of each kind, by climbing from half-made bonds and by driving them. A second search with a learned potential proposed further paths. DFT followed the likeliest paths of the likeliest sorts, going by their tops and by how firmly their products are held. A product is its own path's, where one was joined, and a lower one may lie at another site. A saddle has a negative curvature in DFT, and was followed down on both sides. No barrier was searched for between the gas, the bound state and a path's own start. A lower path, or another reaction altogether, may exist.", "warnings": "The optimiser's points go through the program's interface for dynamics, which can warn of a trajectory's energy whenever the search jumps to an unrelated structure. A real change of electronic state at a given structure shows against its single point, and is then listed as a doubt.", "states": "All of these are r²SCAN+rVV10's, unless a key names another method. An atom's number is its place in the cell, and a bonded neighbour is any atom within about 1.3 times the sum of the covalent radii, which at a saddle can be a mere contact. Energies count from the surface before the step, with any arriving gas far away. An imaginary wavenumber is from DFT's curvature along a direction that the optimiser's model gave, so its size is a lower limit. Atoms' moments are Hirshfeld's. A slab's gap and edges are those of the whole thin slab at its k-points, surface states and underside included, so they aren't the material's own. Where a molecule has no bound empty level, its LUMO is a state of its box. The dipole is the whole cell's, and is positive where its positive end is on top. Positions are those of the molecule and the atoms that hold it, with the vacuum along +z."}, "known_errors": ["This method's transition states missed our check against measurements: r²SCAN+rVV10 put 18 of 19, mostly of small molecules on silicon and metals, lower against the gas than experiments do, and was off by 0.38 eV on average (76% of their mean size, or 3.7 decades in a rate at 250 °C), and rev-vdW-DF2 by 0.30 eV (59%). A second check judged r²SCAN+rVV10's mean errors by pass marks that we fixed beforehand. Its measurements are mostly of small molecules, and its desorptions mostly of weakly bound ones, near 200 K. The 55 free-energy barriers to desorption from metals were 22% off, mostly too high, which passes, but is no better than guessing one value for all (rev-vdW-DF2 was 30% off, mostly too low, and misses). Without Au and Ag r²SCAN+rVV10's error is 32%, which would miss. The 31 on bare oxides and graphite were 18% off, which passes (rev-vdW-DF2 was 29% off, and misses). The 20 prefactors of desorption were 1.5 decades off, mostly too high, which only just passes, but is no better than guessing one value for all. The 16 free-energy barriers to a first reaction on metals were 26% off, mostly too low, which misses (rev-vdW-DF2 was 26% off, mostly too low, and misses). The 14 free-energy barriers to a layer's decomposition on metals were 51% off, mostly too high, which misses, and is no better than guessing one value for all (rev-vdW-DF2 was 50% off, and misses). The worst was four times too high, in a perfect layer that left its fragments no free site, and 3 more layers gave no value. The 10 chances that a precursor reacts at a collision were 4.2 decades off, too high in 8, which misses, and is no better than guessing one value for all (rev-vdW-DF2 was 4.0 decades off, too high in 8, and misses). About half of those references are our estimates from the dose that saturates a face, whereas the calculation is for its best site. The 12 chances that H₂ or CH₄ reacts at a collision with a metal were 1.6 decades off, too high in 12, which passes (rev-vdW-DF2 was 1.0 decades off, too high in 10, and passes). The 43 full layers' densities were 27% off, which misses. On metals the outcome was right for 42 of 43 molecules that react on heating, and 18 of 27 that leave whole, which misses. Another 5 of its slowest cases hadn't ended. No rate was checked for a precursor of Mo, Ru or Hf, on a native oxide, or for any precursor on a layer.", "In r²SCAN+rVV10, 39 bound states moved by 0.02 eV on average (1% of the binding), and by 0.2 eV at most. The tops of 34 fastest reactions moved by 0.11 eV (11% of the barrier): four were lower by 0.1 to 0.5 eV, and three were higher, the worst by 0.8 and 1.2 eV. Once a slower reaction's top fell by 0.5 eV, which made it the fastest. Both searches share their potentials and their rules for sites, so they can miss the same path.", "Outside the rates, energies are electronic ones, extrapolated to no smearing, with no zero-point, thermal or entropy terms and no spin–orbit coupling. They hold for this slab and coverage, and the slab's size wasn't varied for this case.", "The face is one ideal slab, without steps, defects or impurities other than any that its description names, and it carries one such molecule in each cell.", "These are calculated steps on ideal slabs, and no forecast of whether or where a film grows, even where the methods agree. A rule that we built on such steps called 22 of 50 published cases of selective deposition rightly (44%), where always saying “no selectivity” gets 25."], "doubts": ["A real native oxide is disordered, can have Cu(II) at its top, and has the metal beneath it. This slab has none of those, and no Cu that lacks a bond."], "binding": {"value": {"quantity": "adsorption energy, which is negative where it binds. With its sign turned it's the barrier to desorption, if none lies in the way of adsorption", "eV": {"r²SCAN+rVV10": -0.11, "HSE06-D3(BJ)": -0.13, "optB88-vdW": -0.13, "rev-vdW-DF2": -0.09}, "agreement": "The slab's 4 methods with dispersion agree on the sign, and span 0.04 eV, or 36% of r²SCAN+rVV10's value."}, "held_by": "no bond or hydrogen bond, going by distances", "shortest_distances_Å": {"its H to the face's Cu": 3.07}, "states": {"the surface alone": {"bonded_neighbours_Å": {"Cu83": "O76 1.83, O99 1.84, Cu64 2.74, Cu96 2.79", "Cu89": "O76 1.84, O97 1.85, Cu81 2.78"}, "bader_charges_e": {"Cu83": 0.57, "Cu89": 0.59}, "gap_eV": {"r²SCAN+rVV10": 1.11, "HSE06-D3(BJ)": 2.31}, "band_edges_from_the_vacuum_eV": {"r²SCAN+rVV10": {"highest_filled": -3.34, "lowest_empty": -2.23}, "HSE06-D3(BJ)": {"highest_filled": -4.02, "lowest_empty": -1.71}}, "dipole_e_Å": 0.64}, "the free molecule": {"bonded_neighbours_Å": {"H160": "H161 0.74"}, "bader_charges_e": {"H160": 0.0}, "homo_lumo_gap_eV": {"r²SCAN+rVV10": 10.91, "HSE06-D3(BJ)": 11.49}}, "the bound molecule": {"bonded_neighbours_Å": {"Cu83": "O76 1.83, O99 1.84, Cu64 2.75, Cu96 2.79, Cu67 2.82", "Cu89": "O76 1.84, O97 1.85, Cu81 2.77, Cu65 2.83", "H160": "H161 0.75"}, "bader_charges_e": {"Cu83": 0.58, "Cu89": 0.59, "H160": 0.02, "sum over the atoms from the gas": -0.01}, "gap_eV": {"r²SCAN+rVV10": 1.12, "HSE06-D3(BJ)": 2.32}, "dipole_e_Å": 0.64}}, "vibrations": {"method": "r²SCAN+rVV10, harmonic, with imaginary wavenumbers written as negative", "moving_atoms": "H2", "zero_point_energy_less_the_reactants_eV": 0.04, "wavenumbers_per_cm": [4322, 280, 238, 153, 106, 47]}, "positions_Å": "Cu64 1.53 3.05 11.83; Cu65 1.59 5.99 11.83; Cu67 1.46 0.02 11.76; O76 3.03 3.13 12.91; Cu81 2.96 7.46 13.85; Cu83 2.76 1.53 13.75; Cu89 3.02 4.69 13.90; Cu96 -0.02 1.58 13.79; O97 2.90 6.08 15.11; O99 2.29 0.12 14.84; H160 3.50 2.96 16.38; H161 3.11 2.91 17.02"}, "reactions": [{"sort": "displacement of the fragment's PhEt", "equation": "Ru(PhEt)(Et-chd·H)* + H₂ → Ru(Et-chd·H)(H₂)* + PhEt", "outcome": "DFT joined no sound path from the reactants to the product. Nor did it find a saddle near the proposed top.", "doubts": ["Some of these results are doubtful; see the notes after them."], "values": [{"quantity": "barrier, from the bound molecule to the constrained top", "eV": {"HSE06-D3(BJ)": 0.89, "optB88-vdW": 0.78, "rev-vdW-DF2": 0.84}}, {"quantity": "energy of the constrained top, from the reactants apart", "eV": {"optB88-vdW": 0.65, "rev-vdW-DF2": 0.75}}, {"quantity": "reaction energy with the by-product in the gas, from the reactants apart", "eV": {"r²SCAN+rVV10": 0.77, "HSE06-D3(BJ)": 0.78, "optB88-vdW": 0.81, "rev-vdW-DF2": 0.7}, "agreement": "The slab's 4 methods with dispersion agree on the sign, and span 0.11 eV, or 14% of r²SCAN+rVV10's value."}], "states": [{"state": "the constrained top", "lengths_Å": {"Ru121–H161": 4.41, "Ru121–C124": 2.61, "Ru121–C125": 2.21, "Ru121–C126": 2.32, "Ru121–C127": 2.81, "Ru121–C128": 3.18, "Ru121–C129": 3.1, "Ru121–H160": 5.12, "H160–H161": 0.74}, "bonded_neighbours_Å": {"Ru121": "O98 1.98, C143 2.07, C145 2.09, C142 2.15, C125 2.21, C126 2.32", "C124": "C129 1.39, C125 1.43, C123 1.51", "C125": "H135 1.08, C126 1.41, C124 1.43, Ru121 2.21", "C126": "H136 1.09, C127 1.41, C125 1.41, Ru121 2.32", "C127": "H137 1.08, C128 1.39, C126 1.41", "C128": "H138 1.08, C129 1.39, C127 1.39", "C129": "H139 1.08, C128 1.39, C124 1.39", "H160": "H161 0.74", "H161": "H160 0.74"}, "bader_charges_e": {"C124": -0.04, "C125": -0.12, "C126": -0.11, "C127": -0.05, "C128": -0.01, "C129": -0.02, "H160": 0.0, "H161": 0.0}, "gap_eV": {"r²SCAN+rVV10": 1.03, "HSE06-D3(BJ)": 2.15}, "dipole_e_Å": 0.32}, {"state": "the surface after the step", "is": "a minimum", "lengths_Å": {"Ru121–H161": 1.75, "Ru121–H160": 1.82}, "bonded_neighbours_Å": {"Ru121": "H161 1.75, H160 1.82, O98 2.04, O101 2.32, C143 2.08, C145 2.12, C142 2.13", "H160": "H161 0.86, Ru121 1.82", "H161": "H160 0.86, Ru121 1.75"}, "bader_charges_e": {"Ru121": 0.81, "H160": -0.07, "H161": -0.03}, "gap_eV": {"r²SCAN+rVV10": 1.02, "HSE06-D3(BJ)": 2.14}, "band_edges_from_the_vacuum_eV": {"r²SCAN+rVV10": {"highest_filled": -4.17, "lowest_empty": -3.16}, "HSE06-D3(BJ)": {"highest_filled": -4.81, "lowest_empty": -2.67}}, "dipole_e_Å": -0.06, "other_bonds_since_the_reactants": "O101–Ru121 formed"}], "positions_Å": {"the constrained top": "O98 6.69 8.92 15.28; Ru121 5.99 8.35 17.04; C122 10.22 9.23 17.86; C123 9.54 8.11 17.10; C124 8.34 7.48 17.76; C125 7.45 6.70 16.97; C126 6.30 6.11 17.54; C127 6.08 6.26 18.92; C128 7.01 6.95 19.71; C129 8.12 7.55 19.13; H130 9.52 10.03 18.09; H131 10.66 8.89 18.80; H132 11.02 9.65 17.25; H133 10.27 7.32 16.89; H134 9.23 8.47 16.11; H135 7.73 6.46 15.95; H136 5.70 5.41 16.97; H137 5.21 5.82 19.38; H138 6.85 7.03 20.78; H139 8.82 8.10 19.76; C142 5.53 10.43 17.36; C143 5.53 9.67 18.56; C145 3.94 8.42 17.45; H160 8.38 11.16 20.59; H161 8.23 10.72 20.01", "the surface after the step": "O98 5.84 8.91 15.06; O101 8.84 6.13 15.24; Ru121 7.37 7.82 15.84; C142 6.84 8.51 17.79; C143 7.66 7.33 17.85; C145 5.99 6.39 16.57; H160 8.39 9.28 15.46; H161 8.85 8.76 15.97"}, "notes_on_the_results": {"doubts": ["Its top is no saddle, but a structure on the way that stands in for one, so it's rough."]}}, {"sort": "transfer of its hydrogen to the fragment's Et-chd·H", "equation": "Ru(PhEt)(Et-chd·H)* + H₂ → RuH(PhEt)* + Et-chd·H₂", "reacting_bonds": {"where_the_path's_search_began": "with its hydrogen going to a CH bonded to two C and one Ru", "bonds_to_form": ["H161–C145", "Ru121–H160"], "bonds_to_break": ["H160–H161"], "bonds_free_to_break_or_stay": ["Ru121–C145"]}, "outcome": "Three saddles were found on the path.", "doubts": ["Some of these results are doubtful; see the notes after them."], "values": [{"quantity": "barrier, from the bound molecule to the highest saddle", "eV": {"r²SCAN+rVV10": 0.89, "HSE06-D3(BJ)": 0.93, "rev-vdW-DF2": 0.96}}, {"quantity": "energy of the highest saddle, from the reactants apart", "eV": {"r²SCAN+rVV10": 0.78, "HSE06-D3(BJ)": 0.8, "optB88-vdW": 0.73, "rev-vdW-DF2": 0.87}, "agreement": "The slab's 4 methods with dispersion agree on the sign, and span 0.14 eV, or 18% of r²SCAN+rVV10's value."}, {"quantity": "energy of the path's last minimum, from the reactants apart. It lies near or above the products apart, and no barrier between the two is known", "eV": {"r²SCAN+rVV10": -0.05, "HSE06-D3(BJ)": -0.04, "optB88-vdW": 0.11, "rev-vdW-DF2": 0.23}, "agreement": "The slab's 4 methods with dispersion disagree on the sign, and span 0.28 eV, about a value near zero."}, {"quantity": "reaction energy with the by-product in the gas, from the reactants apart", "eV": {"r²SCAN+rVV10": -0.74, "HSE06-D3(BJ)": -0.88, "optB88-vdW": -0.63, "rev-vdW-DF2": -0.8}, "agreement": "The slab's 4 methods with dispersion agree on the sign, and span 0.25 eV, or 34% of r²SCAN+rVV10's value."}], "notes": ["Where two minima follow each other on the path, the saddle between them wasn't located. They can differ in conformation or in bonding."], "states": [{"state": "saddle 2", "is": "a saddle", "energy_eV": 0.78, "lengths_Å": {"H161–C145": 2.46, "Ru121–H160": 3.29, "Ru121–C145": 2.1}, "angles_deg": {"H160–H161–C145": 148, "Ru121–C145–H161": 68, "H161–H160–Ru121": 14, "C145–Ru121–H160": 67}, "imaginary_wavenumber_per_cm": 47, "bonded_neighbours_Å": {"Ru121": "O98 1.98, C145 2.10, C143 2.10, C142 2.12, C127 2.30, C126 2.43", "C145": "H156 1.09, C146 1.52, C144 1.53, Ru121 2.10", "H160": "H161 0.76", "H161": "H160 0.76"}, "bader_charges_e": {"Ru121": 0.82, "C145": -0.08, "H160": -0.07, "H161": 0.02}, "gap_eV": {"r²SCAN+rVV10": 0.8, "HSE06-D3(BJ)": 1.84}, "dipole_e_Å": 0.33, "other_bonds_since_the_reactants": "Cu85–Cu90 formed, and Cu81–Cu90, Ru121–C124, Ru121–C125, Ru121–C128 and Ru121–C129 parted"}, {"state": "the path's end", "is": "a minimum", "energy_eV": -0.05, "lengths_Å": {"H161–C145": 1.11, "Ru121–H160": 1.7, "H160–H161": 2.73, "Ru121–C145": 3.01}, "bonded_neighbours_Å": {"Ru121": "H160 1.70, O98 2.02, C126 2.18, C143 2.26, C142 2.30, C127 2.32", "C145": "H156 1.09, H161 1.11, C144 1.53, C146 1.54", "H160": "Ru121 1.70", "H161": "C145 1.11"}, "bader_charges_e": {"Ru121": 0.8, "C145": 0.04, "H160": -0.28, "H161": -0.04}, "moments_muB": {"cell": 2.0, "Cu90": 0.21, "O98": 0.11}, "gap_eV": {"r²SCAN+rVV10": 0.55, "HSE06-D3(BJ)": 1.49}, "dipole_e_Å": 0.3, "other_bonds_since_the_reactants": "Cu85–Cu90 formed, and Ru121–C124, Ru121–C125, Ru121–C128 and Ru121–C129 parted"}, {"state": "the surface after the step", "is": "a minimum", "lengths_Å": {"Ru121–H160": 1.66}, "bonded_neighbours_Å": {"Ru121": "H160 1.66, O98 2.00, C129 2.13, C128 2.16, C126 2.19, C127 2.22, C124 2.24, C125 2.27, Cu81 2.91", "H160": "Ru121 1.66"}, "bader_charges_e": {"Ru121": 0.77, "H160": -0.3}, "gap_eV": {"r²SCAN+rVV10": 0.9, "HSE06-D3(BJ)": 1.87}, "band_edges_from_the_vacuum_eV": {"r²SCAN+rVV10": {"highest_filled": -3.8, "lowest_empty": -2.9}, "HSE06-D3(BJ)": {"highest_filled": -4.36, "lowest_empty": -2.49}}, "dipole_e_Å": 0.28, "other_bonds_since_the_reactants": "Cu81–Ru121 formed"}], "notes_on_the_results": {"doubts": ["Its top has no imaginary vibration among the atoms that were moved, so it's very flat, or needs more of the face to move.", "A lower electronic state turned up at the path's end, and was relaxed there. The path itself was followed in a higher one.", "The total spin changes between saddle 3 and the path's end. The crossing between the spin states wasn't calculated, and may lie higher or slow the step.", "The total spin changes between the path's end and the products apart. The crossing between the spin states wasn't calculated, and may lie higher or slow the step.", "At saddle 2 none of the step's own bonds is clearly forming or breaking: each is either well beyond a bond's length or little changed by the unstable mode, in which H138 moves most. So it's either a very loose saddle or that of another motion on the way, such as a group's turning. Values that rest on it are this path's, and a better path may lie lower.", "The program warned of the electronic state or energy of saddle 1 (unconfirmed nonmagnetic state)."]}}, {"sort": "scission of its H–H bond across the fragment's bond to the face", "equation": "Ru(PhEt)(Et-chd·H)* + H₂ → RuH(PhEt)(Et-chd·H)* + H*, with that H on an atom that held the fragment", "reacting_bonds": {"where_the_path's_search_began": "with its hydrogen going to an O atom bonded to two Cu and one Ru", "bonds_to_form": ["H161–O98", "Ru121–H160"], "bonds_to_break": ["H160–H161"], "bonds_free_to_break_or_stay": ["Ru121–O98"]}, "outcome": "One saddle was found on the path. DFT relaxed another start to a lower form of the product than the path's end, and that gives the reaction energy. No way to it was joined.", "values": [{"quantity": "barrier, from the bound molecule to the highest saddle", "eV": {"r²SCAN+rVV10": 1.18, "HSE06-D3(BJ)": 1.2, "optB88-vdW": 1.07, "rev-vdW-DF2": 1.02}, "agreement": "The slab's 4 methods with dispersion span 0.18 eV, or 15% of r²SCAN+rVV10's value."}, {"quantity": "energy of the highest saddle, from the reactants apart", "eV": {"r²SCAN+rVV10": 1.08, "HSE06-D3(BJ)": 1.07, "optB88-vdW": 0.94, "rev-vdW-DF2": 0.92}, "agreement": "The slab's 4 methods with dispersion agree on the sign, and span 0.16 eV, or 15% of r²SCAN+rVV10's value."}, {"quantity": "reaction energy with all the products on the surface, from the reactants apart", "eV": {"HSE06-D3(BJ)": -1.7, "rev-vdW-DF2": -1.34}}], "states": [{"state": "the saddle", "is": "a saddle", "energy_eV": 1.08, "lengths_Å": {"H161–O98": 1.83, "Ru121–H160": 2.27, "H160–H161": 0.78, "Ru121–O98": 2.88}, "angles_deg": {"H160–H161–O98": 162, "Ru121–O98–H161": 54, "H161–H160–Ru121": 85, "O98–Ru121–H160": 59}, "imaginary_wavenumber_per_cm": 338, "bonded_neighbours_Å": {"O98": "Cu90 1.78, Cu82 1.80", "Ru121": "9 C at 2.12 to 2.38", "H160": "H161 0.78", "H161": "H160 0.78"}, "bader_charges_e": {"O98": -1.1, "Ru121": 0.83, "H160": -0.12, "H161": 0.11, "sum over the atoms from the gas": -0.01}, "gap_eV": {"r²SCAN+rVV10": 0.69, "HSE06-D3(BJ)": 1.79}, "dipole_e_Å": 0.91}, {"state": "the products together on the surface", "bonded_neighbours_Å": {"O98": "H161 0.97, Cu82 1.83, Cu90 1.84", "Ru121": "H160 1.61, 9 C at 2.14 to 2.35", "H160": "Ru121 1.61", "H161": "O98 0.97"}, "bader_charges_e": {"O98": -1.18, "Ru121": 0.68, "H160": -0.23, "H161": 0.58}, "gap_eV": {"r²SCAN+rVV10": 1.16}, "dipole_e_Å": 0.42}], "notes_on_the_results": {"doubts": ["At its path's end the fragment's metal has lost its last bond to the face, which the equation doesn't show."]}}], "rates": {"about": "Rates are by transition-state theory, from each named method's energies on r²SCAN+rVV10's structures, with a value for each temperature. The spread is the range of the methods' logarithms. rev-vdW-DF2 and optB88-vdW are close kin, so their agreement shows little. Gases are ideal, with their translation, rigid rotation, symmetry number and spin. Calculated vibrations are r²SCAN+rVV10's harmonic ones, of the whole molecule and of the surface's light atoms that it engages. A small imaginary one counts as real, and any under 50 cm⁻¹ is raised to that. Estimated vibrations come from a rule of ours, which turns a gas's rigid motions into soft vibrations and is fitted to calculated ones, so their prefactors are only typical ones. On 919 calculated states, most of them outside that fit, it misses the free energy's thermal part by 12% on average (about 13-fold in a rate at 280 °C), and by far more with bulky ligands, so it's shifted to match a like calculated state where there is one. Where H₂ meets a precursor's fragment, the estimate for a top or an added product is instead the median of the like calculated ones, which misses those by 7% on average. Every site is taken to cover 0.2 nm², to match the calculated one, to ignore its neighbours and to trap each molecule that strikes it while it's empty. Desorption follows from that by detailed balance. “At once” marks a constant over kT/h, about 10¹³ s⁻¹, where this theory fails and no spread is given. A reaction's rate is how fast an unreacted site is converted for good, if that were its only reaction. A product can fall back until its by-product leaves, or until a further step uses it up, which is assumed to take a second. Only the time that a site spends unreacted is counted, so a rate can exceed that step's. The rate includes the wait for a molecule, so it can't exceed the collisions, and methods that all reach that limit may still differ on the barrier. Tunnelling, other conformers and a weakly bound molecule's free gliding are left out, so the spread isn't the whole error. These are single steps on an ideal face, and not rates of growth.", "celsius": [150, 250, 350, 450], "gas_pressure_Pa": 10, "log10_collisions_with_a_site_per_second": [5.3, 5.2, 5.2, 5.1], "the_whole_molecule": {"vibrations": "calculated", "entropy_of_adsorption_J_per_mol_K_at_250_C_and_1_bar": -65, "desorption": {"log10_prefactor_per_second_at_250_C": 12.4, "arrhenius_activation_energy_eV_at_250_C": {"r²SCAN+rVV10": 0.02, "rev-vdW-DF2": 0.0, "optB88-vdW": 0.04, "HSE06-D3(BJ)": 0.04}, "log10_rate_constant_per_second": {"r²SCAN+rVV10": [12.2, 12.2, 12.2, 12.2], "rev-vdW-DF2": [12.3, 12.3, 12.3, 12.3], "optB88-vdW": [11.9, 12.0, 12.1, 12.1], "HSE06-D3(BJ)": [11.9, 12.0, 12.1, 12.1], "spread": [0.4, 0.3, 0.2, 0.2]}}, "log10_share_of_sites_taken_if_it_did_not_react": {"r²SCAN+rVV10": [-6.9, -7.0, -7.1, -7.1], "rev-vdW-DF2": [-7.1, -7.1, -7.2, -7.2], "optB88-vdW": [-6.7, -6.8, -6.9, -6.9], "HSE06-D3(BJ)": [-6.6, -6.8, -6.9, -6.9], "spread": [0.5, 0.3, 0.3, 0.3]}}, "reactions": [{"equation": "Ru(PhEt)(Et-chd·H)* + H₂ → Ru(Et-chd·H)(H₂)* + PhEt", "note": "A constrained structure stands in for its transition state, so its rate is rough.", "vibrations": "calculated and estimated", "over_its_transition_state_from_the_bound_molecule": {"log10_prefactor_per_second_at_250_C": 11.7, "arrhenius_activation_energy_eV_at_250_C": {"r²SCAN+rVV10": 0.87, "rev-vdW-DF2": 0.85, "optB88-vdW": 0.78, "HSE06-D3(BJ)": 0.89}, "log10_rate_constant_per_second": {"rev-vdW-DF2": [1.6, 3.5, 4.8, 5.7], "optB88-vdW": [4.1, 5.3, 6.2], "HSE06-D3(BJ)": [1.0, 3.1, 4.4, 5.4]}}, "log10_chance_that_a_colliding_molecule_reacts_before_it_leaves": {"rev-vdW-DF2": [-7.5], "optB88-vdW": [-9.6, -7.9, -6.7, -5.9], "HSE06-D3(BJ)": [-10.9]}, "log10_rate_per_site_per_second_if_it_were_the_only_reaction": {"rev-vdW-DF2": [-5.5, -1.4], "optB88-vdW": [-4.3, -2.7, -1.6, -0.7]}}, {"equation": "Ru(PhEt)(Et-chd·H)* + H₂ → RuH(PhEt)* + Et-chd·H₂", "vibrations": "calculated and estimated", "over_its_transition_state_from_the_bound_molecule": {"log10_prefactor_per_second_at_250_C": 11.3, "log10_rate_constant_per_second": {"r²SCAN+rVV10": [0.7, 2.7, 4.1, 5.1], "rev-vdW-DF2": [-0.2, 2.0, 3.5, 4.6], "optB88-vdW": [1.0, 3.0, 4.3, 5.3], "HSE06-D3(BJ)": [0.2, 2.3, 4.8]}}, "log10_rate_per_site_per_second_if_it_were_the_only_reaction": {"r²SCAN+rVV10": [-6.2, -4.3, -3.0, -2.0], "rev-vdW-DF2": [-7.2, -5.1, -2.6], "optB88-vdW": [-3.8, -2.6, -1.7], "HSE06-D3(BJ)": [-6.5, -4.5, -3.2, -2.2]}}, {"equation": "Ru(PhEt)(Et-chd·H)* + H₂ → RuH(PhEt)(Et-chd·H)* + H*, with that H on an atom that held the fragment", "vibrations": "calculated and estimated", "over_its_transition_state_from_the_bound_molecule": {"log10_prefactor_per_second_at_250_C": 9.9, "log10_rate_constant_per_second": {"r²SCAN+rVV10": [-3.9, -1.2, 0.5, 1.8], "rev-vdW-DF2": [-1.9, 0.4, 1.9, 3.0], "optB88-vdW": [-2.5, -0.1, 2.7], "HSE06-D3(BJ)": [-4.1, -1.4, 0.4, 1.7]}}, "log10_rate_per_site_per_second_if_it_were_the_only_reaction": {"r²SCAN+rVV10": [-8.3, -6.5, -5.3], "rev-vdW-DF2": [-9.0, -6.8, -5.3, -4.2], "optB88-vdW": [-9.2, -6.9, -5.4, -4.3], "HSE06-D3(BJ)": [-10.7, -8.2, -6.5, -5.2]}}]}, "notes_on_the_results": {"doubts": ["The fragment is taken as given. By r²SCAN+rVV10 at 250 °C and 10 Pa it forms at 10^-6.9 s⁻¹ for each site, and falls back at 10^4.2 s⁻¹."]}, "run_times": ["r²SCAN+rVV10 relaxation, with the learned potential PET-MAD choosing the steps, 19 runs (139 to 161 atoms): 108 to 1,132 s each on 16 vCPUs (AMD EPYC, Intel Xeon).", "r²SCAN+rVV10 single point, with a search for lower electronic states, 34 runs (139 to 161 atoms): 264 to 2,174 s each on 16 vCPUs (AMD EPYC, Intel Xeon).", "r²SCAN+rVV10 relaxation of a molecule in the DFT code, with the learned potential PET-MAD choosing the steps, 3 runs (2 to 22 atoms): 13 to 82 s each on 8 vCPUs (AMD EPYC, Intel Xeon).", "r²SCAN+rVV10 single point of a molecule in the DFT code, with a search for lower electronic states, 3 runs (2 to 22 atoms): 18 to 182 s each on 8 vCPUs (AMD EPYC, Intel Xeon).", "search for the step's paths with the learned potential PET-MAD and D3(BJ), 3 runs (161 atoms): 2,769 to 8,952 s each on 16 vCPUs (AMD EPYC).", "first guesses at the step's saddles with the learned potential PET-MAD and D3(BJ), 3 runs (161 atoms): 332 to 692 s each on 16 vCPUs (AMD EPYC).", "searches for saddles and their ends with a learned potential, and not DFT, 8 runs (161 atoms): 8 to 714 s each on one shared H100.", "turning groups about their bonds, with no energies, 2 runs: 2 to 5 s each on 4 vCPUs (AMD EPYC, Intel Xeon).", "checks of the proposed structures with the learned potential PET-MAD and D3(BJ), 2 runs (161 atoms): 414 to 882 s each on 8 vCPUs (Intel Xeon).", "r²SCAN+rVV10 search for saddles and their ends in the DFT code, with the learned potential PET-MAD choosing the steps, 3 runs (161 atoms): 1,365 to 4,865 s each on 32 vCPUs (Intel Xeon).", "search for the lowest product with the learned potential PET-MAD and D3(BJ) (161 atoms): 776 s on 16 vCPUs (AMD EPYC).", "r²SCAN+rVV10 search near a path's top in the DFT code, with the learned potential PET-MAD choosing the steps (161 atoms): 235 s on 16 vCPUs (AMD EPYC).", "rev-vdW-DF2 single point, with a search for lower electronic states, 4 runs (143 to 161 atoms): 87 to 503 s each on 16 vCPUs (AMD EPYC, Intel Xeon).", "optB88-vdW single point, with a search for lower electronic states, 4 runs (143 to 161 atoms): 97 to 360 s each on 16 vCPUs (AMD EPYC, Intel Xeon).", "HSE06-D3(BJ) single point, with a search for lower electronic states, 4 runs (143 to 161 atoms): 829 to 6,983 s each on 16 vCPUs (AMD EPYC, Intel Xeon).", "anneals by molecular dynamics, and relaxations with a learned potential, and not DFT, 4 runs (139 to 161 atoms): 43 to 68 s each on one shared H100.", "rev-vdW-DF2 single point of a molecule in the DFT code, with a search for lower electronic states, 3 runs (2 to 22 atoms): 10 to 83 s each on 8 vCPUs (AMD EPYC, Intel Xeon).", "optB88-vdW single point of a molecule in the DFT code, with a search for lower electronic states, 3 runs (2 to 22 atoms): 10 to 80 s each on 8 vCPUs (AMD EPYC, Intel Xeon).", "HSE06-D3(BJ) single point of a molecule in the DFT code, with a search for lower electronic states (2 atoms): 9 s on 8 vCPUs (AMD EPYC).", "HSE06-D3(BJ) single point of a molecule in the DFT code, with a search for lower electronic states, 2 runs (18 to 22 atoms): 41 to 44 s each on 16 vCPUs (Intel Xeon).", "r²SCAN+rVV10 search for saddles and their ends in the DFT code, with the learned potential PET-MAD choosing the steps, 5 runs (161 atoms): 1,326 to 9,016 s each on 16 vCPUs (AMD EPYC, Intel Xeon).", "rev-vdW-DF2 single points on 6 structures in the DFT code, with a search for lower electronic states (161 atoms): 1,933 s on 16 vCPUs (Intel Xeon).", "optB88-vdW single points on 6 structures in the DFT code, with a search for lower electronic states (161 atoms): 1,733 s on 16 vCPUs (Intel Xeon).", "HSE06-D3(BJ) single points on 6 structures in the DFT code, with a search for lower electronic states (161 atoms): 8,556 s on 16 vCPUs (AMD EPYC).", "rev-vdW-DF2 single points on 3 structures in the DFT code, with a search for lower electronic states, 2 runs (161 atoms): 240 to 387 s each on 16 vCPUs (AMD EPYC, Intel Xeon).", "optB88-vdW single points on 3 structures in the DFT code, with a search for lower electronic states, 2 runs (161 atoms): 271 to 536 s each on 16 vCPUs (AMD EPYC, Intel Xeon).", "HSE06-D3(BJ) single points on 3 structures in the DFT code, with a search for lower electronic states, 2 runs (161 atoms): 4,076 to 14,813 s each on 16 vCPUs (Intel Xeon).", "r²SCAN+rVV10 force constants by finite differences in the DFT code, 15 runs (143 to 161 atoms): 120 to 1,530 s each on 16 vCPUs (AMD EPYC, Intel Xeon).", "r²SCAN+rVV10 force constants by finite differences in the DFT code, 2 runs (2 to 18 atoms): 25 to 990 s each on 8 vCPUs (AMD EPYC, Intel Xeon)."]}